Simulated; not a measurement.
{"title": "AlCH₃(g) → AlCH₃*, on AlN(000-1)-2×2 with Al adatoms", "sort": "adsorption of a growth species", "process": "epitaxy on AlN from the vapour, or its doping, pretreatment or contamination", "equation": "AlCH₃(g) → AlCH₃*", "surface": "AlN(000-1)-2×2 with Al adatoms: the face that ends in N, with one adatom over a hollow and one rest atom in each 2×2 unit. It is clean. In the equation, * marks a group on the surface.", "molecules": ["monomethylaluminium"], "series": [{"series": "adsorption of a growth species, as the reaction changes (crystal: AlN; face: (000-1)-2×2 with metal adatoms; cover: none)", "what_changes": "the reaction", "here": "AlCH₃(g) → AlCH₃*"}, {"series": "adsorption of a growth species, as the crystal changes (reaction: AlCH₃(g) → AlCH₃*; face: (000-1)-2×2 with metal adatoms; cover: none)", "what_changes": "the crystal", "here": "AlN"}, {"series": "adsorption of a growth species, as the face changes (reaction: AlCH₃(g) → AlCH₃*; crystal: AlN; cover: none)", "what_changes": "the face", "here": "(000-1)-2×2 with metal adatoms"}], "method": {"slab": "The slab has 8 atomic layers, and was built at the bulk's r²SCAN+rVV10 lattice constants. Its lowest two layers are held, as is the underside's ending of H on three dangling bonds in four and NH₃ on the fourth. The top's reconstruction and cover were chosen, and weren't tested against others. For this record DFT relaxed all but the 45 held atoms of the slab's 120 (Al₅₁N₅₁H₁₈), in a periodic cell of 10.75 by 10.75 Å at 120° (1.00 nm²) that is 27.5 Å high.", "dft": "Plane-wave PAW DFT in our DFT code, with a cutoff of 510 eV (around which the plane waves fade out), a 2×2 mesh of k-points shifted from Γ by 0.5 and 0.5 of a step, Gaussian smearing of 0.02 eV and a dipole correction. Each gas is one molecule in a box, at the same cutoff. Structures were converged on r²SCAN+rVV10's own forces, to 0.03 eV/Å unless a doubt says otherwise, by our optimiser, in which a learned potential only chooses the next point. Each energy is then a single point with a search for lower electronic states, magnetic ones included. The values in HSE06-D3(BJ), rev-vdW-DF2, RPBE and ωB97M-V are such single points on r²SCAN+rVV10's structures, and not those methods' own minima or saddles. RPBE has no dispersion term, so can put a state that dispersion binds, as it does a large adsorbed molecule, far too high.", "search": "Where a state's sites or forms were searched, that was done with the potential PET-MAD (PET-MAD-S 1.6, learned from r²SCAN without spin), with D3(BJ) added. DFT relaxed the lowest few, and its lowest is given, passing over any that were seen to have split or swapped atoms. A lower form may exist."}, "known_errors": ["This sort of step hasn't been checked against measurements. Where 17 of our saddles' energies from the gas were set against experiments, mostly for small molecules on silicon and metals, r²SCAN+rVV10 was off by 0.38 eV on average (70% of their mean size), and too low in 16. On the same structures the error was 0.30 eV (55%) in rev-vdW-DF2, 0.28 eV (51%) in RPBE.", "On our structures, mostly of non-metals, VASP's single points repeated 133 of r²SCAN+rVV10's barriers to 0.008 eV on average (1% of their mean size), and 159 reaction energies to 0.012 eV (1%). A finer k-mesh moved such values by under 0.01 eV on average (under 1%), and by 0.17 eV at most.", "Energies are electronic ones, extrapolated to no smearing, with no zero-point, thermal or entropy terms and no spin–orbit coupling. They hold for this slab and coverage, and the slab's size wasn't varied for this case."], "values": [{"quantity": "adsorption energy", "definition": "The energy with the molecule in the lowest place that was found, less that of the surface and the molecule apart, so it's negative where it binds. No path from the gas was calculated.", "eV": {"r²SCAN+rVV10": -4.32, "HSE06-D3(BJ)": -4.39, "rev-vdW-DF2": -3.72, "RPBE": -3.35}, "agreement": "The slab's 3 methods with dispersion agree on the sign, and span 0.67 eV, or 16% of r²SCAN+rVV10's value. RPBE, without dispersion, has the same sign as r²SCAN+rVV10."}], "states": {"about": "All of these are r²SCAN+rVV10's, unless a key names another method. An atom's number is its place in the cell, and a bonded neighbour is any atom within about 1.3 times the sum of the covalent radii, which at a saddle can be a mere contact. Atoms' moments are Hirshfeld's. A slab's gap and edges are those of the whole thin slab at its k-points, surface states and underside included, so they aren't the material's own. Those points omit Γ, so they can overstate even the slab's gap, and serve only to compare states. Where a molecule has no bound empty level, its LUMO is a state of its box. The dipole is the whole cell's, and is positive where its positive end is on top.", "each": [{"state": "the surface", "formula": "Al₅₁N₅₁H₁₈", "forms_relaxed_by_dft": 1, "gap_eV": {"r²SCAN+rVV10": 1.78, "HSE06-D3(BJ)": 2.39}, "band_edges_from_the_vacuum_eV": {"r²SCAN+rVV10": {"highest_filled": -4.39, "lowest_empty": -2.61}, "HSE06-D3(BJ)": {"highest_filled": -4.72, "lowest_empty": -2.34}}, "dipole_e_Å": 0.96}, {"state": "AlCH₃ in the gas", "formula": "AlCH₃", "bonded_neighbours_Å": {"Al1": "C2 1.98", "C2": "H4 1.10, H3 1.10, H5 1.10, Al1 1.98"}, "bader_charges_e": {"Al1": 0.81, "C2": -0.78}, "homo_lumo_gap_eV": {"r²SCAN+rVV10": 2.89, "HSE06-D3(BJ)": 3.46}}, {"state": "AlCH₃ on the surface", "formula": "Al₅₂CH₂₁N₅₁", "forms_relaxed_by_dft": 5, "bonded_neighbours_Å": {"Al121": "N4 1.92, N6 2.02, N8 2.02, C122 1.94", "C122": "H124 1.09, H123 1.09, H125 1.09, Al121 1.94"}, "bader_charges_e": {"Al121": 2.44, "C122": -0.78}, "moments_muB": {"cell": 0.0, "Al118": 0.68, "Al119": -0.68}, "gap_eV": {"r²SCAN+rVV10": 1.06, "HSE06-D3(BJ)": 1.55}, "band_edges_from_the_vacuum_eV": {"r²SCAN+rVV10": {"highest_filled": -4.61, "lowest_empty": -3.55}, "HSE06-D3(BJ)": {"highest_filled": -4.88, "lowest_empty": -3.33}}, "dipole_e_Å": 0.3, "positions_Å": "N4 4.55 1.68 16.32; N6 7.06 3.01 16.51; N8 4.45 4.51 16.51; Al121 5.30 2.98 17.51; C122 5.26 2.92 19.44; H123 5.80 2.05 19.83; H124 5.73 3.81 19.87; H125 4.24 2.88 19.83"}]}, "run_times": ["relaxations with the learned potential PET-MAD and D3(BJ) (125 atoms): 259 s on 8 vCPUs (AMD EPYC).", "r²SCAN+rVV10 relaxation in our DFT code, with the learned potential PET-MAD choosing the steps, 7 runs (120 to 125 atoms): 62 to 237 s each on 16 vCPUs (AMD EPYC, Intel Xeon).", "r²SCAN+rVV10 single point in our DFT code, with a search for lower electronic states, 7 runs (120 to 125 atoms): 85 to 479 s each on 16 vCPUs (AMD EPYC, Intel Xeon).", "rev-vdW-DF2 single point in our DFT code, with a search for lower electronic states, 2 runs (120 to 125 atoms): 82 to 90 s each on 16 vCPUs (AMD EPYC, Intel Xeon).", "RPBE single point in our DFT code, with a search for lower electronic states, 2 runs (120 to 125 atoms): 54 to 63 s each on 16 vCPUs (AMD EPYC, Intel Xeon 6975P-C).", "HSE06-D3(BJ) single point in our DFT code, with a search for lower electronic states (120 atoms): 582 s on 16 vCPUs (Intel Xeon).", "ωB97M-V single point in our DFT code, with a search for lower electronic states (120 atoms): 1,142 s on 16 vCPUs (AMD EPYC).", "r²SCAN+rVV10 relaxation of a molecule in our DFT code, with the learned potential PET-MAD choosing the steps (5 atoms): 15 s on 8 vCPUs (AMD EPYC).", "r²SCAN+rVV10 single point of a molecule in our DFT code, with a search for lower electronic states (5 atoms): 24 s on 8 vCPUs (AMD EPYC).", "rev-vdW-DF2 single point of a molecule in our DFT code, with a search for lower electronic states (5 atoms): 20 s on 8 vCPUs (Intel Xeon).", "RPBE single point of a molecule in our DFT code, with a search for lower electronic states (5 atoms): 14 s on 8 vCPUs (Intel Xeon).", "HSE06-D3(BJ) single point of a molecule in our DFT code, with a search for lower electronic states (5 atoms): 15 s on 8 vCPUs (Intel Xeon).", "ωB97M-V single point of a molecule in our DFT code, with a search for lower electronic states (5 atoms): 54 s on 8 vCPUs (Intel Xeon).", "HSE06-D3(BJ) single point in our DFT code, with a search for lower electronic states (125 atoms): 16 s on one H100."]}